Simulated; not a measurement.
{"formula": "V12Rh3Si", "space_group": "Pmmm", "property": "electric field gradients and quadrupole couplings", "method": {"name": "r²SCAN", "program": "dft", "known_error": "In our tests on 74 crystals, 83 quadrupole couplings of various elements lay typically 10% from the measured ones, and within 25% four times in five, though small ones can be far off."}, "notes": ["The gradients are for atoms at rest. Vzz is the tensor's principal value of largest size. A coupling is the size of eQVzz/h, for the isotope's tabulated quadrupole moment Q (Stone, IAEA, INDC(NDS)-0833, 2021). A site's number counts its element's sites in the structure's order."], "caution": "Some of these results are doubtful; see the notes after them.", "structure": {"cell": {"a": 4.717, "b": 4.732, "c": 9.475}, "sites": [["V", "2i", 0.2509, 0, 0], ["V", "2j", 0.252, 0, 0.5], ["V", "2r", 0, 0.5, 0.1212], ["V", "2r", 0, 0.5, 0.3719], ["V", "4v", 0.5, 0.2503, 0.2553], ["Rh", "1f", 0.5, 0.5, 0], ["Rh", "2q", 0, 0, 0.2475], ["Si", "1h", 0.5, 0.5, 0.5]], "relaxed_in": "r²SCAN", "starting_structure": "a guess, made by putting other elements into another crystal's structure, and relaxing or resizing it with learned potentials"}, "values": {"sites": {"V1": {"Vzz_1e21_V_per_m2": 1.53, "asymmetry": 0.03, "Vzz_axis": "along a (towards a neighbouring V)", "isotope": "51V", "quadrupole_coupling_size_MHz": 1.92, "highest_NQR_line_MHz": 0.412}, "V2": {"Vzz_1e21_V_per_m2": -2.87, "asymmetry": 0.53, "Vzz_axis": "along c", "isotope": "51V", "quadrupole_coupling_size_MHz": 3.61, "highest_NQR_line_MHz": 0.752}, "V3": {"Vzz_1e21_V_per_m2": 2.54, "asymmetry": 0.22, "Vzz_axis": "along c (towards a neighbouring V)", "isotope": "51V", "quadrupole_coupling_size_MHz": 3.2, "highest_NQR_line_MHz": 0.682}, "V4": {"Vzz_1e21_V_per_m2": 1.26, "asymmetry": 0.92, "Vzz_axis": "along a", "isotope": "51V", "quadrupole_coupling_size_MHz": 1.59, "highest_NQR_line_MHz": 0.309}, "V5": {"Vzz_1e21_V_per_m2": -2.06, "asymmetry": 0.63, "Vzz_axis": "along a", "isotope": "51V", "quadrupole_coupling_size_MHz": 2.59, "highest_NQR_line_MHz": 0.532}, "Rh1": {"Vzz_1e21_V_per_m2": -1.48, "asymmetry": 0.07}, "Rh2": {"Vzz_1e21_V_per_m2": -0.26, "asymmetry": 0.48}, "Si": {"Vzz_1e21_V_per_m2": -0.58, "asymmetry": 0.69}}}, "ground_state": {"method": "r²SCAN", "program": "dft", "energy_above_hull_meV_per_atom": 2, "magnetic_order": "none"}, "notes_on_the_results": {"notes": ["By Löwdin's projections, V2's d orbitals hold 4.02 electrons, and dxy + dx²−y² − (dxz + dyz)/2 − dz² is +0.15, with z along the axis of Vzz; V3's d orbitals hold 3.98 electrons, and dxy + dx²−y² − (dxz + dyz)/2 − dz² is −0.42, with z along the axis of Vzz; V5's d orbitals hold 3.99 electrons, and dxy + dx²−y² − (dxz + dyz)/2 − dz² is +0.16, with z along the axis of Vzz. These counts move charge from anions to cations, so they compare only between sites with like neighbours, and to about 0.03 electron. A positive imbalance makes Vzz more positive, but uneven p orbitals, which aren't counted, often outweigh it.", "At Rh1, Rh2 and Si, a coarser mesh of k-points may change the gradient by up to a quarter, or by 0.04 × 10²¹ V/m² where it is small.", "Where the asymmetry is near 1, Vzz's sign and axis say little."]}, "run_times": {"this_property": ["r²SCAN single point with electric field gradients, 2 runs (16 atoms): 18 s (448 k-points) and 32 s (900 k-points) on 16 vCPUs (AMD EPYC).", "r²SCAN single point (16 atoms, 448 k-points): 21 s on 16 vCPUs (AMD EPYC).", "Together these used 19 vCPU-minutes."]}}